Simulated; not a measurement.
{"formula": "ZrO2", "space_group": "Pca2_1", "property": "phonon-limited carrier mobility", "of": {"carriers": "electrons"}, "method": {"name": "Iterated Boltzmann equation with all phonons and electron–phonon matrix elements in PBEsol at the structure given, dipoles and quadrupoles included, on bands that our own script fitted to HSE06's, with spin–orbit coupling in the bands but not in the permittivities", "program": "ABINIT 10.8.3, and our DFT code for HSE06's bands", "known_error": "It leaves out defects and polarons, and in our tests on oxides of early transition metals, for KTaO₃'s and anatase's electrons, it gave five and eight times the measured mobilities."}, "notes": ["The conductivity mass is the harmonic mean over three axes.", "Values without an axis are means over directions.", "The acoustic phonons' share is that of the resistivity's mean over directions, on the coarser mesh of wavevectors.", "The remaining notes are on the crystal's structure and ground state.", "The gap in r²SCAN is typically 20 to 30% too narrow, by our tests."], "structure": {"cell": {"a": 5.287, "b": 5.073, "c": 5.098}, "sites": [["Zr", "4a", 0.0306, 0.2336, 0], ["O", "4a", 0.1342, 0.4323, 0.3582], ["O", "4a", 0.2294, 0.9637, 0.7512]], "relaxed_in": "r²SCAN", "starting_structure": "a calculated one from the Materials Project"}, "values": {"drift_mobility_300K_cm2_per_V_s": 5.4, "drift_mobility_by_axis_300K_cm2_per_V_s": {"a": 4.1, "b": 4.1, "c": 8.1}, "weighted_mobility_300K_cm2_per_V_s": 89, "diffusion_coefficient_300K_cm2_per_s": 0.14, "momentum_relaxation_time_300K_fs": 7.6, "acoustic_branches_share_of_resistance_to_nearest_5_percent": 10, "conductivity_mass_300K_in_electron_masses": 2.5, "conductivity_mass_by_axis_300K_in_electron_masses": {"a": 3.8, "b": 3.3, "c": 1.5}, "density_of_states_mass_of_all_valleys_300K_in_electron_masses": 6.4, "effective_density_of_states_300K_1e19_per_cm3": 41, "modelled_seebeck_coefficient_at_1e18_per_cm3_300K_microvolt_per_K": -670, "modelled_highest_power_factor_300K_microwatt_per_cm_K2": 8.5, "electronic_permittivity": 4.8, "static_permittivity": 26.4, "highest_phonon_energy_meV": 99}, "ground_state": {"method": "r²SCAN", "program": "our DFT code", "energy_above_hull_meV_per_atom": 17, "magnetic_order": "none"}, "notes_on_the_results": {"notes": ["Of the electrons, 96% lie in eight valleys near k = (0.28, 0.43, 0.38) in the cell's reciprocal vectors and 4% in one valley at the zone-boundary point k = (0, 0.5, 0) in the cell's reciprocal vectors (30 meV further from the gap). The valleys' places and number are PBEsol's. HSE06 can misplace one valley against another by 0.1 eV, which could change the mobility severalfold.", "The permittivities are PBEsol's, with its gap widened by 1.68 eV, as much as HSE06 widens it between PBEsol's edges. With so large a part from the lattice, this calculation tends to overstate the static permittivity, sometimes twofold or more. 1/ε∞ − 1/ε₀, together with the polar phonons' energy, sets how strongly those of long wavelength scatter. The polar phonons that scatter most may lie below the highest. At shorter wavelengths the scattering keeps more of PBEsol's own screening.", "The Seebeck coefficient and the power factor are from a model with these carriers alone, in which the conductivity is a power of the energy, fitted to the Boltzmann equation's solution. The power factor is the highest within the doping that the model covers, at about 4 × 10²⁰ per cm³. The model leaves out scattering by dopants, screening by their carriers, and phonon drag. In our tests on 19 samples of seven crystals, within the doping that it covers, the model gave 0.3 to 1.4 times the measured Seebeck coefficients, and typically 0.8 times. It gave 1.2 to 6 times four measured power factors. Whether a crystal with so wide a gap can be doped that far isn't calculated.", "With PBEsol's own bands (conductivity mass 2.5 mₑ) and electronic permittivity (5.5), the mobility would be about the same. With a third as many wavevectors for the carriers, the mobility is 3% lower. That is for the mean. The coarser mesh gives 3.3 along a, 4.2 along b and 8.2 along c.", "The electrons are scattered so strongly that they may be trapped as polarons and hop. Their mobility would then be far lower than the one calculated.", "The remaining notes are on the crystal's structure and ground state.", "The crystal lies 17 meV per atom above another structure of this formula, a measured one (COD 2300296) in space group P2_1/c."]}, "run_times": {"this_property": ["ABINIT, PBEsol search for band valleys with its ground state (12 atoms, bands with spin–orbit coupling): 69 min on 32 vCPUs (Intel Xeon).", "ABINIT, PBEsol DFPT electron–phonon coupling with its ground state and iterative Boltzmann mobilities (12 atoms, 3×3×3 q-mesh, k-meshes up to 10×18×20 near the band edge, bands with spin–orbit coupling): 15 h on 60 vCPUs (Intel Xeon)."]}}